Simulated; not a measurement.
{"formula": "BaFeSi4O10", "space_group": "P4/ncc", "property": "the elastic constants, and the bulk, shear and Young's moduli", "method": {"name": "small strains, starting from the crystal as relaxed in PBE", "program": "our DFT code", "run_in": "PBE", "as_run": ["Our DFT code strained the relaxed crystal, in PBE."], "by_quantity": ["bulk modulus: PBE, Hill's mean"], "in_general": "The cell is strained slightly along each independent direction, its atoms are relaxed, and the elastic constants are read from the stresses, in the ground state's own method and magnetic order. The moduli are Hill's means for a dense polycrystal at 0 K. They say how a perfect crystal gives at first, and nothing of when it yields or breaks. Our DFT code, VASP or ABINIT gives the forces and stresses, and our own scripts fit the constants to them. Outside our DFT code they also relax the atoms, and they correct VASP's stress for its cutoff."}, "notes": ["Our DFT code strained the relaxed crystal, in PBE."], "values": {"bulk_modulus_in_GPa": 82, "shear_modulus_in_GPa": 27, "Young's_modulus_in_GPa": 73}, "structure": {"origin_choice": 2, "cell": {"a": 7.581, "c": 16.484}, "sites": [["Ba", "4b", 0.75, 0.25, 0], ["Fe", "4c", 0.25, 0.25, 0.0936], ["Si", "16g", 0.0151, 0.0679, 0.3447], ["O", "8f", 0.5313, 0.4687, 0.25], ["O", "16g", 0.002, 0.2182, 0.8627], ["O", "16g", 0.0219, 0.1182, 0.0919]], "relaxed_in": "PBE", "starting_structure": "a measured one from the Crystallography Open Database"}, "notes_on_the_results": {"notes": ["Elastic constants in GPa (atoms relaxed under strains of about 1%, x along a and y in the plane of a and b): C₁₁ = 161, C₁₂ = 79.1, C₁₃ = 52.9, C₃₃ = 90.3, C₄₄ = 16.5, C₆₆ = 39.7.", "A polycrystal, by Hill's mean: bulk modulus 81.9 GPa, shear modulus 27.1 GPa, Young's modulus 73.3 GPa, Poisson's ratio 0.35."]}, "run_times": {"this_calculation": ["Our DFT code, PBE relaxation in a fixed cell for the elastic constants, 5 runs (64 atoms, 18 k-points, spin-polarised): from 23 s (2 steps) to 97 s (6 steps) on 16 vCPUs (AMD EPYC), summing to 5.7 min."]}}